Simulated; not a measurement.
{"formula": "LiCoP2O7", "space_group": "P2_1", "property": "relaxed structure and formation energy", "method": {"name": "r²SCAN+U (U = 2.3 eV on Co)", "program": "dft", "known_error": "On oxides and halides with a U in our tests, it missed measured formation enthalpies by 0.03 eV per atom and volumes by 1% on average. Its competing phases and elements may have used any of our builds. Put on one zero, their energies agreed within 0.13 meV per atom in nine of ten, but about one magnetic run in fifty ended in another state."}, "notes": ["A learned potential took the relaxation's first steps, and DFT finished it. No distortion of lower symmetry was looked for, except any that an order of spins or orbitals brings, so the crystal may be unstable against one.", "The hull is built from a list of measured and predicted phases of these elements, in the same method. Most of those were relaxed by a learned potential and then loosely by DFT, which in a few left the potential's cell as it was.", "The energies of the metals with a U, and of O₂, F₂ and Cl₂, each have a shift that is fitted to measured formation enthalpies.", "A label such as P1 counts that element's sites, in the structure's order.", "The formation energy is relative to bcc Li, Co's fitted energy, black P (measured enthalpies usually start from red P or else from white P, which lies higher) and O₂'s fitted energy.", "In our tests on oxides, the gap in r²SCAN with a U missed measured ones by 0.5 eV on average, and was about as often too wide as too narrow.", "r²SCAN+U can choose the wrong magnetic order, or give one to a crystal that really has none."], "caution": "Some of these results are doubtful; see the notes after them.", "structure": {"cell": {"a": 4.814, "b": 8.01, "c": 6.943, "beta": 108.35}, "sites": [["Li", "2a", 0.1655, 0, 0.1695], ["Co", "2a", 0.2145, 0.6367, 0.23], ["P", "2a", 0.212, 0.9254, 0.585], ["P", "2a", 0.4053, 0.3175, 0.0221], ["O", "2a", 0.0569, 0.4663, 0.3528], ["O", "2a", 0.1266, 0.8359, 0.3826], ["O", "2a", 0.1922, 0.1728, 0.9812], ["O", "2a", 0.2523, 0.4855, 0.0068], ["O", "2a", 0.3873, 0.8163, 0.1045], ["O", "2a", 0.3997, 0.7912, 0.7456], ["O", "2a", 0.3941, 0.0795, 0.5838]], "relaxed_in": "r²SCAN+U (U = 2.3 eV on Co)", "before_relaxation": {"source": "a calculated one from the Alexandria database", "space_group": "P2_1", "cell": {"a": 4.88, "b": 8.15, "c": 6.997, "beta": 107.68}, "sites": [["Li", "2a", 0.162, 0, 0.1648], ["Co", "2a", 0.2137, 0.6399, 0.2296], ["P", "2a", 0.2217, 0.9292, 0.5861], ["P", "2a", 0.4027, 0.3209, 0.0236], ["O", "2a", 0.0414, 0.4762, 0.3489], ["O", "2a", 0.1316, 0.8409, 0.3843], ["O", "2a", 0.1878, 0.1796, 0.9855], ["O", "2a", 0.2542, 0.4887, 0.0089], ["O", "2a", 0.3922, 0.8174, 0.1049], ["O", "2a", 0.4029, 0.7949, 0.7451], ["O", "2a", 0.4081, 0.0797, 0.5824]]}}, "values": {"formation_energy_eV_per_atom": -2.224, "energy_above_hull_meV_per_atom": 6, "band_gap_eV": 1.6, "gap_is_direct": true, "least_direct_gap_eV": 1.6, "density_g_per_cm3": 3.13, "volume_Å3_per_atom": 11.55, "magnetic_order": "antiferromagnetic", "kind_of_order_is_decided_in_this_method": false, "net_moment_μB_per_formula_unit": 0.0, "dimensions_of_bonding": 3, "is_polar": true, "nearest_neighbours_Å": {"P–O": 1.51, "Co–O": 1.89, "Li–O": 1.94}, "neighbours": {"Li": "4 O at 1.94 to 2.03 Å [LiO₄, with angles of 82 to 175°]", "Co": "6 O at 1.89 to 2.06 Å [CoO₆ octahedron, angles 80 to 99°]", "P1 and P2": "4 O at 1.51 to 1.61 Å", "O1 and O7": "1 P at 1.52 Å and 1 Co at 1.89 to 1.97 Å (P–O–Co 128 to 141°)", "O2, O3, O4 and O5": "1 P at 1.51 to 1.52 Å, 1 Li at 1.94 to 2.03 Å and 1 Co at 1.99 to 2.06 Å", "O6": "2 P at 1.60 and 1.61 Å (129° apart)"}, "shortest_distances_of_other_pairs_Å": {"Li–Co": 2.94}, "lowest_mixture_of_other_formulas": [{"formula": "LiCo2P3O10", "space_group": "P2_1/m", "share_of_atoms": 0.582, "formation_energy_eV_per_atom": -2.27, "structure_is_from": "the Materials Project"}, {"formula": "LiCoP3O9", "space_group": "P2_12_12_1", "share_of_atoms": 0.255, "formation_energy_eV_per_atom": -2.354, "structure_is_from": "the Materials Project"}, {"formula": "Li4P2O7", "space_group": "P2_1/c", "share_of_atoms": 0.118, "formation_energy_eV_per_atom": -2.622, "structure_is_from": "the Materials Project"}, {"formula": "O2", "share_of_atoms": 0.045}], "energy_above_that_mixture_meV_per_atom": 6}, "notes_on_the_results": {"notes": ["Through its 4 O, Li shares edges with 2 Co, and corners with 4 P. Through its 6 O, Co shares edges with 2 Li, and corners with 6 P. Through its 4 O, P1 shares corners with 1 Li, 3 Co and 1 P (P–O–P 129°). Through its 4 O, P2 shares corners with 3 Li, 3 Co and 1 P (P–O–P 129°).", "Another structure of this formula, one from the Materials Project in space group C2/c, lies 3 meV per atom above the crystal, which counts as a tie, and its volume is about 7% smaller.", "Occupations of the d shells' natural orbitals, out of 1 for each spin, with U = 2.3 eV on Co: Co, majority 1.00 × 3, 0.99 × 2 and minority 1.00, 0.34, 0.20, 0.14, 0.13.", "The electrons with a U may settle in several states, and this is the lowest that a search found in this cell.", "The band gap is direct, at the zone-boundary point k = (0, 0, 0.5). The valence bands are as high at a point near k = (0, 0.5, 0.3), to within 0.01 eV. Here k is in the reciprocal axes of the conventional cell."]}, "run_times": {"relaxation_and_ground_state": ["The learned potential PET-OMat, first guess at the structure, which DFT may not use (22 atoms): 10 s on 4 vCPUs (AMD EPYC).", "r²SCAN+U single point, 7 runs (22 atoms): from 23 s (40 k-points, light settings) to 75 s (40 k-points, spin-polarised) on 4 vCPUs (Intel Xeon), summing to 5.7 min.", "r²SCAN+U single point, 17 runs: from 7 s (22 atoms, 48 k-points, spin-polarised, light settings) to 52 s (44 atoms, 20 k-points, spin-polarised, light settings) on 16 vCPUs, summing to 5.6 min.", "r²SCAN+U search for the lowest filling of the orbitals, 2 runs (22 atoms, 12 k-points, spin-polarised, light settings): 52 s to 1.9 min each on 4 vCPUs (Intel Xeon).", "r²SCAN+U relaxation, 2 runs (22 atoms, 40 k-points): 19 s (9 steps) and 43 s (spin-polarised, 7 steps) on 16 vCPUs (Intel Xeon).", "r²SCAN+U single point with band energies, 2 runs (22 atoms, 144 k-points, spin-polarised): 28 s (bands at 49 k-points) and 40 s (bands at 155 k-points) on 16 vCPUs (AMD EPYC).", "Together these used 2.6 vCPU-hours."]}}